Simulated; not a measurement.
{"formula": "Ta4Ru5Ga", "space_group": "P4/mmm", "property": "orbital make-up of the electronic states", "method": {"name": "r²SCAN, with Löwdin's projections of the states", "program": "our DFT code", "known_error": "In our tests on 61 crystals, our DFT code and VASP agreed within 0.05 eV on a centre and 1 point on a share nine times in ten, but another choice of orbitals often changes a share by 10 to 60% of itself, and typically moves a centre by 0.1 eV, or by 0.3 for an early metal's d and 0.7 for a metal's p."}, "notes": ["Our DFT code projects the states on free atoms' orbitals, made orthogonal by Löwdin's method, and our own script averages over energy, so counts and shares are approximate.", "A shell's centre is the mean energy of the middle 80% of its filled states, over all its element's atoms, and its marks are the means around their 10% and 90% points. Its count includes its share of the bonds, so a formally empty shell has one too.", "Energies are from the Fermi level, and states are counted down to −12 eV, or −17 for Ta 5d, Ga 4s and Ga 4p. A shell may have gaps between its marks, so its centre is a mean and needn't be a level. Weight in a distant band can pull a mark far out, and the centre too.", "Densities of states are of both spins, and are converged to about 5%, except beside narrow peaks and in dips. Those at the Fermi level are averaged over about 0.1 eV, so beside a steep edge they take in its tail.", "The rest of the states lies in shells that aren't named, such as most elements' outer s, or in no orbital, as between the atoms. Most metals' empty p shells aren't projected on, so their neighbours' counts and shares take in part of that weight.", "These states are calculated without spin–orbit coupling, which would split Ta 5d."], "caution": "The crystal's structure or ground state is in some doubt; see the notes after the results.", "structure": {"cell": {"a": 3.079, "c": 16.138}, "sites": [["Ta", "2g", 0, 0, 0.1046], ["Ta", "2g", 0, 0, 0.3108], ["Ru", "1c", 0.5, 0.5, 0], ["Ru", "2h", 0.5, 0.5, 0.2126], ["Ru", "2h", 0.5, 0.5, 0.4067], ["Ga", "1b", 0, 0, 0.5]], "relaxed_in": "r²SCAN", "starting_structure": "a calculated one from the Alexandria database"}, "values": {"filled_shells": {"Ta 5d": {"electrons_per_atom": 3.7, "centre_eV": -3.62, "lower_mark_eV": -5.7, "upper_mark_eV": -0.9}, "Ru 4d": {"electrons_per_atom": 7.3, "centre_eV": -3.42, "lower_mark_eV": -5.5, "upper_mark_eV": -1.5}, "Ga 4s": {"electrons_per_atom": 1.0, "centre_eV": -8.05, "lower_mark_eV": -10.1, "upper_mark_eV": -4.0}, "Ga 4p": {"electrons_per_atom": 2.2, "centre_eV": -4.39, "lower_mark_eV": -7.9, "upper_mark_eV": -1.5}}, "states_at_the_fermi_level_per_eV_per_atom": 0.61, "mean_states_per_eV_per_atom_in_ranges_from_the_fermi_level": {"−1.5 to 0 eV": 0.38, "−0.3 to 0 eV": 0.55, "0 to 0.3 eV": 0.77, "0 to 1.5 eV": 1.09}, "shares_at_the_fermi_level_percent": {"Ta 5d": 47, "Ru 4d": 44, "Ga 4p": 1, "the rest": 7}, "states_at_the_fermi_level_per_eV_per_atom_of_its_element": {"Ta 5d": 0.72, "Ru 4d": 0.54, "Ga 4s": 0.021, "Ga 4p": 0.074}}, "ground_state": {"method": "r²SCAN", "program": "our DFT code", "energy_above_hull_meV_per_atom": 89, "magnetic_order": "ferromagnetic", "kind_of_order_is_decided_in_this_method": false}, "notes_on_the_results": {"notes": ["Within 1.5 eV of the Fermi level the density of states, per eV and atom and averaged over about 0.1 eV, is highest (1.31) at +0.60 eV. Within 1.5 eV of the Fermi level it is lowest (0.22) at −0.80 eV.", "The remaining notes are on the crystal's structure and ground state.", "The magnetic order is undecided, since the lowest states are too close to rank with confidence. DFT often gives a metal weak moments that the real one lacks, so this one's may not be real."]}, "run_times": {"this_property": ["Our DFT code, r²SCAN single point with density of states (10 atoms, 432 k-points, 1,764-point k-mesh for the density of states, spin-polarised): 43 s on 16 vCPUs (AMD EPYC)."]}}